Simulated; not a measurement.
{"formula": "C24H16N2", "space_group": "P-1", "property": "Bader charges", "method": {"name": "r²SCAN+rVV10, with Bader's analysis of the density", "program": "our DFT code", "known_error": "In our tests on over 100 crystals, our DFT code's and VASP's mean charges of an element differed by 0.01 e in the median, and by about 0.3 e at most, in perchlorates, where our DFT code's match a calculation with all the electrons."}, "notes": ["Sites are numbered by element in the order of the structure's list, and are given only where an element's atoms differ by 0.05 e or more.", "A Bader charge is not an oxidation state: in a salt it's usually smaller, and in an alloy it also counts how the atoms share the space.", "Our own script averages the atoms' charges, and gives any maximum of the density on a bond between two like atoms of a non-metal or metalloid to those atoms."], "caution": "The crystal's structure or ground state is in some doubt; see the notes after the results.", "structure": {"cell": {"a": 6.644, "b": 7.964, "c": 9.139, "alpha": 81.33, "beta": 70.87, "gamma": 62.6}, "sites": [["C", "2i", 0.0268, 0.2184, 0.371], ["C", "2i", 0.1115, 0.9344, 0.8451], ["C", "2i", 0.1356, 0.9972, 0.0903], ["C", "2i", 0.1881, 0.7994, 0.5859], ["C", "2i", 0.2427, 0.9347, 0.9391], ["C", "2i", 0.2445, 0.8644, 0.6893], ["C", "2i", 0.2849, 0.3264, 0.7737], ["C", "2i", 0.3023, 0.6272, 0.3435], ["C", "2i", 0.3354, 0.4241, 0.8599], ["C", "2i", 0.351, 0.7262, 0.4312], ["C", "2i", 0.4399, 0.251, 0.6303], ["C", "2i", 0.4577, 0.553, 0.1998], ["H", "2i", 0.1238, 0.3078, 0.8184], ["H", "2i", 0.1443, 0.6042, 0.3891], ["H", "2i", 0.2449, 0.9888, 0.1592], ["H", "2i", 0.2129, 0.4832, 0.9718], ["H", "2i", 0.4334, 0.8819, 0.8904], ["H", "2i", 0.3958, 0.1755, 0.5662], ["H", "2i", 0.4234, 0.8517, 0.6541], ["H", "2i", 0.4177, 0.4737, 0.1361], ["N", "2i", 0.197, 0.2402, 0.3385]], "relaxed_in": "r²SCAN+rVV10", "starting_structure": "a measured one from the Crystallography Open Database"}, "values": {"mean_charges_e": {"C": 0.06, "H": 0.07, "N": -1.3}, "charges_of_unlike_sites_e": {"C1": 0.92, "C2": 0.0, "C3": -0.03, "C4": 0.09, "C5": -0.04, "C6": -0.01, "C7": -0.03, "C8": -0.03, "C9": -0.04, "C10": -0.01, "C11": -0.03, "C12": -0.02, "H1": 0.05, "H2": 0.07, "H3": 0.08, "H4": 0.04, "H5": 0.08, "H6": 0.06, "H7": 0.11, "H8": 0.06}, "mean_basin_volumes_Å3": {"C": 10.7, "H": 6.4, "N": 22.1}}, "ground_state": {"method": "r²SCAN+rVV10", "program": "our DFT code", "energy_above_hull_meV_per_atom": 227, "magnetic_order": "none"}, "notes_on_the_results": {"notes": ["The remaining notes are on the crystal's structure and ground state.", "Its volume ends 8% smaller and its cell's b ends 7% shorter than in the measured structure from which it began. The calculation leaves out thermal and zero-point expansion.", "In our tests on crystals of molecules, so narrow a gap in r²SCAN+rVV10 was typically 25 to 40% narrower than HSE06's, which may itself be too narrow."]}, "run_times": {"this_property": ["Our DFT code, r²SCAN+rVV10 single point with Bader charges (42 atoms, 120 k-points): 25 s on 16 vCPUs (Intel Xeon)."]}}